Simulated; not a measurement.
{"formula": "NaH2Cl", "space_group": "Cmcm", "property": "relaxed structure and formation energy", "method": {"name": "r²SCAN+rVV10", "program": "dft", "known_error": "On layered crystals in our tests, it missed measured formation enthalpies by 0.08 eV per atom and volumes by 1.9% on average. Its competing phases and elements may have used any of our builds. Put on one zero, their energies agreed within 0.13 meV per atom in nine of ten, but about one magnetic run in fifty ended in another state."}, "notes": ["A learned potential took the relaxation's first steps, and DFT finished it. No distortion of lower symmetry was looked for, except any that an order of spins or orbitals brings, so the crystal may be unstable against one.", "The hull is built from a list of measured and predicted phases of these elements, in the same method. Most of those were relaxed by a learned potential and then loosely by DFT, which in a few left the potential's cell as it was.", "The formation energy leaves out zero-point energy, which matters with so much hydrogen.", "The formation energy is relative to bcc Na, H₂ molecules and Cl₂ molecules.", "Our list of phases has no other structure of this formula, so none was compared.", "The gap in r²SCAN+rVV10 is typically 20 to 30% too narrow, by our tests."], "structure": {"cell": {"a": 4.29, "b": 10.924, "c": 5.31}, "sites": [["Na", "4c", 0, 0.1855, 0.25], ["H", "8f", 0, 0.4411, 0.6798], ["Cl", "4c", 0, 0.8467, 0.25]], "relaxed_in": "r²SCAN+rVV10", "before_relaxation": {"source": "a calculated one from the Alexandria database", "space_group": "Cmcm", "cell": {"a": 4.363, "b": 11.901, "c": 5.329}, "sites": [["Na", "4c", 0, 0.1959, 0.25], ["H", "8f", 0, 0.4414, 0.6793], ["Cl", "4c", 0, 0.8387, 0.25]]}}, "values": {"formation_energy_eV_per_atom": -0.998, "energy_above_hull_meV_per_atom": 78, "cohesive_energy_eV_per_atom": 2.78, "band_gap_eV": 6.26, "gap_is_direct": false, "least_direct_gap_eV": 6.34, "density_g_per_cm3": 1.61, "volume_Å3_per_atom": 15.55, "magnetic_order": "none", "dimensions_of_bonding": 2, "is_polar": false, "nearest_neighbours_Å": {"H–H": 0.75, "Na–H": 2.58, "Na–Cl": 2.68}, "neighbours": {"Na": "4 H at 2.58 Å and 4 Cl (2 at 2.68 and 2 at 2.77 Å)", "H": "1 H at 0.75 Å and 2 Na at 2.58 Å", "Cl": "4 Na (2 at 2.68 and 2 at 2.77 Å)"}, "shortest_distances_of_other_pairs_Å": {"Na–Na": 3.69}, "lowest_mixture_of_other_formulas": [{"formula": "H2", "space_group": "I4/mmm", "share_of_atoms": 0.5, "formation_energy_eV_per_atom": -0.004, "structure_is_from": "the Materials Project"}, {"formula": "NaCl", "space_group": "Fm-3m", "share_of_atoms": 0.5, "formation_energy_eV_per_atom": -2.147, "structure_is_from": "the Materials Project"}], "energy_above_that_mixture_meV_per_atom": 78}, "notes_on_the_results": {"notes": ["Through its 4 H and 4 Cl, Na shares faces with 2 Na, edges with 4 Na, and corners with 2 Na.", "The strongest bonds, judged by their lengths, form layers, and the shortest contact between those is H–H at 2.30 Å. Between atoms other than H it is Na–Cl at 3.70 Å.", "No moments survive from a start with parallel spins.", "The band gap is indirect, from the zone-boundary point k = (0, 1, 0) to a point near k = (0, 1, 0.27). The least direct gap lies at a point near k = (0, 1, 0.25). Here k is in the reciprocal axes of the conventional cell."]}, "run_times": {"relaxation_and_ground_state": ["The learned potential PET-MAD, first guess at the structure, which DFT may not use (8 atoms): 10 s on 4 vCPUs (AMD EPYC).", "r²SCAN+rVV10 single point (8 atoms, 72 k-points, spin-polarised): 9 s on 4 vCPUs (Intel Xeon).", "r²SCAN+rVV10 relaxation, 2 runs (8 atoms): 7 s (96 k-points, 2 steps) and 28 s (72 k-points, 10 steps) on 4 vCPUs (Intel Xeon).", "r²SCAN+rVV10 relaxation (8 atoms, 320 k-points, 2 steps): 7 s on 16 vCPUs (Intel Xeon).", "r²SCAN+rVV10 single point with band energies, 3 runs (8 atoms, 96 k-points): from 5 s (bands at 8 k-points) to 8 s (bands at 27 k-points) on 4 vCPUs (Intel Xeon), summing to 21 s.", "Together these used 6.9 vCPU-minutes."]}}